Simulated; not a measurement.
{"formula": "Tl6Br5F", "space_group": "C2/m", "property": "band gap", "method": {"name": "HSE06, without phonons or spin–orbit coupling, but for the values that name the coupling", "program": "dft", "known_error": "In our tests on ten halides of Tl or Pb, HSE06 without spin–orbit coupling missed the measured gap by 0.3 eV on average, either way."}, "notes": ["The change that spin–orbit coupling makes to the gap is from HSE06 made self-consistent with it.", "In our tests on five halides of Tl or Pb, HSE06's gap with the coupling was 0.4 to 1.0 eV narrower than the measured one.", "Coordinates of k are in the reciprocal axes of the conventional cell."], "values": {"band_gap_eV": 2.43, "gap_type": "indirect, but nearly direct", "valence_top_at": "zone-boundary point k = (0, 1, 0)", "conduction_bottom_at": "Γ", "least_direct_gap_eV": 2.45, "least_direct_gap_at": "Γ", "band_gap_with_spin_orbit_eV": 2.22, "gap_type_with_spin_orbit": "indirect", "least_direct_gap_with_spin_orbit_eV": 2.25}, "structure": {"cell": {"a": 7.553, "b": 14.17, "c": 7.802, "beta": 112.74}, "sites": [["Tl", "4i", 0.3113, 0, 0.7404], ["Tl", "8j", 0.2165, 0.3487, 0.7229], ["Br", "2a", 0, 0, 0], ["Br", "4g", 0, 0.3051, 0], ["Br", "4h", 0, 0.1492, 0.5], ["F", "2d", 0, 0.5, 0.5]], "relaxed_in": "r²SCAN+rVV10", "starting_structure": "a calculated one from the Alexandria database"}, "ground_state": {"method": "r²SCAN+rVV10", "program": "dft", "energy_above_hull_meV_per_atom": 52, "band_gap_eV": 2.06, "band_gap_with_spin_orbit_eV": 1.85, "magnetic_order": "none"}, "run_times": {"this_property": ["HSE06 single point with band energies (12 atoms, 3×3×3 k-mesh, bands at 3 k-points): 24 s on 16 vCPUs (Intel Xeon).", "HSE06 single point (12 atoms, 12 k-points): 20 s on 16 vCPUs (Intel Xeon).", "HSE06+SOC single point (12 atoms, 12 k-points): 78 s on 16 vCPUs (Intel Xeon).", "Together these used 33 vCPU-minutes."]}}